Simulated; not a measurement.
{"formula": "CoPt3O6", "space_group": "Cmmm", "property": "relaxed structure and formation energy", "method": {"name": "r²SCAN+U (U = 2.3 eV on Co)", "program": "our DFT code", "known_error": "On oxides and halides with a U in our tests, it missed measured formation enthalpies by 0.03 eV per atom and volumes by 1% on average. Its competing phases and elements may have used any of our builds. Put on one zero, their energies agreed within 0.13 meV per atom in nine of ten, but about one magnetic run in fifty ended in another state."}, "notes": ["A learned potential took the relaxation's first steps, and DFT finished it. No distortion of lower symmetry was looked for, except any that an order of spins or orbitals brings, so the crystal may be unstable against one.", "The values with spin–orbit coupling rest on a further run, with no atom moved and the spins started along c. All the others leave it out. In our tests on six compounds, our DFT code and VASP differed by 0.01 eV per atom on average in the coupling's effect on the formation energy.", "The hull is built from a list of measured and predicted phases of these elements, in the same method. Most of those were relaxed by a learned potential and then loosely by DFT, which in a few left the potential's cell as it was.", "The energies of the metals with a U, and of O₂, F₂ and Cl₂, each have a shift that is fitted to measured formation enthalpies.", "A label such as Pt1 counts that element's sites, in the structure's order.", "The formation energy is relative to Co's fitted energy, fcc Pt and O₂'s fitted energy.", "Our list of phases has no other structure of this formula, so none was compared.", "Its gap is called direct or indirect in the zone of the magnetic cell, which is twice as large as the crystal's primitive cell and folds its bands.", "In our tests on oxides, the gap in r²SCAN with a U missed measured ones by 0.5 eV on average, and was about as often too wide as too narrow.", "r²SCAN+U can choose the wrong magnetic order, or give one to a crystal that really has none."], "caution": "Some of these results are doubtful; see the notes after them.", "values": {"formation_energy_eV_per_atom": -0.874, "energy_above_hull_meV_per_atom": 0, "band_gap_eV": 0.52, "gap_is_direct": true, "least_direct_gap_eV": 0.52, "density_g_per_cm3": 11.0, "volume_Å3_per_atom": 11.18, "magnetic_order": "antiferromagnetic", "kind_of_order_is_decided_in_this_method": true, "net_moment_μB_per_formula_unit": 0.0, "formation_energy_with_spin_orbit_eV_per_atom": -0.885, "band_gap_with_spin_orbit_eV": 0.47, "dimensions_of_bonding": 3, "is_polar": false, "nearest_neighbours_Å": {"Pt–O": 1.97, "Co–O": 2.17}, "neighbours": {"Co": "8 O (4 at 2.17 and 4 at 2.39 Å) [distorted CoO₈ cube]", "Pt1": "4 O at 1.97 Å [PtO₄ square, angles 80 to 100°]", "Pt2": "6 O (4 at 2.02 and 2 at 2.04 Å) [PtO₆ octahedron, angles 76 to 104°]", "O1": "2 Pt at 2.04 Å and 2 Co at 2.17 Å", "O2": "3 Pt (1 at 1.97 and 2 at 2.02 Å) and 1 Co at 2.39 Å"}, "shortest_distances_of_other_pairs_Å": {"Co–Co": 3.19, "Pt–Pt": 3.19, "Co–Pt": 3.44}, "lowest_mixture_of_other_formulas": [{"formula": "PtO2", "space_group": "Pnnm", "share_of_atoms": 0.6, "formation_energy_eV_per_atom": -0.724, "structure_is_from": "the Materials Project"}, {"formula": "CoPtO2", "space_group": "R-3m", "share_of_atoms": 0.4, "formation_energy_eV_per_atom": -1.012, "structure_is_from": "the Materials Project"}], "energy_above_that_mixture_meV_per_atom": -35}, "structure": {"cell": {"a": 7.067, "b": 9.928, "c": 3.187}, "sites": [["Co", "2a", 0, 0, 0], ["Pt", "2b", 0.5, 0, 0], ["Pt", "4f", 0.25, 0.25, 0.5], ["O", "4j", 0, 0.1482, 0.5], ["O", "8p", 0.2133, 0.3725, 0]], "relaxed_in": "r²SCAN+U (U = 2.3 eV on Co)", "before_relaxation": {"source": "a calculated one from the Materials Project", "space_group": "Cmmm", "cell": {"a": 7.057, "b": 9.931, "c": 3.195}, "sites": [["Co", "2a", 0, 0, 0], ["Pt", "2b", 0.5, 0, 0], ["Pt", "4f", 0.25, 0.25, 0.5], ["O", "4j", 0, 0.1463, 0.5], ["O", "8p", 0.2147, 0.373, 0]]}}, "notes_on_the_results": {"notes": ["Through its 8 O, Co shares edges with 2 Co and 10 Pt. Through its 4 O, Pt1 shares edges with 2 Co, and corners with 8 Pt (Pt–O–Pt 119°). Through its 6 O, Pt2 shares edges with 4 Co and 2 Pt, and corners with 6 Pt (Pt–O–Pt 119 to 120°).", "The relaxed crystal is itself among the listed phases, one from the Materials Project, and the Materials Project or the COD lists a sample in its space group.", "Occupations of the d shells' natural orbitals, out of 1 for each spin, with U = 2.3 eV on Co: Co, majority 1.00 × 3, 0.99 × 2 and minority 0.99 × 2, 0.13, 0.07, 0.05.", "The electrons with a U may settle in several states, and this is the lowest that a search found in this cell."]}, "run_times": {"relaxation_and_ground_state": ["Our DFT code, r²SCAN+U single point, 19 runs: from 5 s (20 atoms, 3×3×3 k-mesh, spin-polarised, light settings) to 20 s (20 atoms, 90 k-points, spin-polarised, light settings) on 4 vCPUs (AMD EPYC), summing to 3.3 min.", "Our DFT code, r²SCAN+U single point, 5 runs (spin-polarised): from 9 s (20 atoms, 80 k-points, light settings) to 21 s (40 atoms, 48 k-points, light settings) on 16 vCPUs (AMD EPYC), summing to 71 s.", "Our DFT code, r²SCAN+U search for the lowest filling of the orbitals, 2 runs (spin-polarised, light settings): 6 s (20 atoms, 16 k-points) and 27 s (10 atoms, 45 k-points) on 4 vCPUs (AMD EPYC).", "Our DFT code, r²SCAN+U relaxation (10 atoms, 150 k-points, spin-polarised, 5 steps): 9 s on 16 vCPUs (AMD EPYC).", "Our DFT code, r²SCAN+U single point with band energies, 3 runs (20 atoms, spin-polarised): from 14 s (72 k-points, bands at 11 k-points) to 29 s (180 k-points, bands at 103 k-points) on 16 vCPUs (AMD EPYC), summing to 58 s.", "Our DFT code, r²SCAN+U+SOC single point with band energies (20 atoms, 72 k-points, bands at 11 k-points): 1.9 min on 16 vCPUs (AMD EPYC).", "Together these used 82 vCPU-minutes."]}}